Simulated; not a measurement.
{"material": "amorphous La₁O₀.₉₁N₀.₃₉ on GaN", "family": "amorphous insulators on GaN and silicon carbide", "design": {"channel": "GaN", "host": "La", "guest": null, "share": 0.3, "nitrogen": 0.3}, "what": "one cell of amorphous La₁O₀.₉₁N₀.₃₉", "formula": "La40N16O36", "method": "Quenched from the melt with the learned potential PET-MAD, which also gave the vibrations, and relaxed with its cell in r²SCAN (our DFT code). The gap with vibrations is from one snapshot, so its difference from the gap at rest is noisy. A gap is at Γ. It passes over one filled level for every 20 anions, and up to as many empty ones that are spread over fewer than ten atoms. The optical permittivity is from r²SCAN in VASP.", "check_against_measurements": {"summary": "Barriers for holes were compared with 18 photoemission values from three groups, mostly of simple oxides on GaN. A change of insulator within one group's values was 0.63 eV off, against 1.03 eV for predicting no change, but among the metal oxides alone it was hardly better than predicting no change. Barriers for electrons failed the same check (1.6 eV off, no better than no change), and oxynitrides, the interface's own dipole and the other properties are unchecked.", "properties": {"barrier for holes": {"bar": "missed, with an error in a change of 0.63 eV, where 0.5 was allowed and predicting no change gives 1.03", "least_change_taken_as_resolved": "0.65 eV"}}, "failed": {"barrier for electrons": "an error in a change of 1.63 eV, against a bar of 0.50 and 1.60 for predicting no change"}}, "known_limit": "Against 12 measured cases on GaN and SiC, ten of this method's conduction edges were within about 0.8 eV, as often high as low. MgO's was about 3 eV too low, and that of an oxide of Al and Ti 1.5 eV too high. So a change in the barrier for electrons between insulators was no better than predicting none.", "caveats": ["By our own rule, a cell is partly crystallised if its cations' strongest Bragg peak is over half a perfect crystal's. Glassy ones have 0.15 to 0.4 of it, and some lie between.", "The hybrid's gaps of these glasses can miss those of real films by about 2 eV either way. Silica's is 9.9 eV against a measured 8.9 (Afanas'ev and Stesmans, 2000), and MgO's barriers on GaN are 2.3 eV for holes and 0.1 for electrons, against a measured 1.2 and 2.8 (Supardan and colleagues, 2019)."], "quench_ps": 13.8, "partly_crystallised": false, "density_g_cm3": 5.611, "optical_permittivity_zz": 4.804, "gap_ev": {"r2scan": 2.012, "hse06": 2.705, "dielectric_dependent_pbe0": 3.137, "dielectric_dependent_pbe0_with_vibrations": 2.837}, "cations": {"La": {"anions_around": 5.15, "median_bond_angstrom": 2.435}}, "largest_force_left_ev_angstrom": 0.111, "structure_from_learned_potential": {"lattice_angstrom": [[12.27, 0.0, 0.0], [0.0, 12.27, 0.0], [0.0, 0.0, 12.27]], "sites_fractional": [["La", 0.2943, 0.7865, 0.0419], ["La", 0.9063, 0.0297, 0.369], ["La", 0.1462, 0.7627, 0.6562], ["La", 0.7296, 0.8105, 0.9677], ["La", 0.5884, 0.2796, 0.1592], ["La", 0.1089, 0.1523, 0.6634], ["La", 0.116, 0.2521, 0.3866], ["La", 0.3809, 0.991, 0.6274], ["N", 0.3747, 0.573, 0.4171], ["La", 0.5218, 0.5229, 0.0062], ["N", 0.3612, 0.8058, 0.2157], ["O", 0.3449, 0.8767, 0.459], ["La", 0.3685, 0.2426, 0.7896], ["La", 0.8769, 0.9176, 0.6777], ["N", 0.297, 0.9987, 0.0167], ["N", 0.7593, 0.1528, 0.2746], ["O", 0.4814, 0.3337, 0.3003], ["La", 0.4304, 0.2393, 0.459], ["N", 0.7397, 0.799, 0.7783], ["La", 0.1287, 0.5149, 0.0385], ["La", 0.5862, 0.4429, 0.6746], ["N", 0.2516, 0.1022, 0.3032], ["La", 0.6729, 0.1291, 0.7995], ["O", 0.4921, 0.5584, 0.1963], ["O", 0.8858, 0.5502, 0.4688], ["La", 0.6958, 0.0037, 0.182], ["La", 0.2482, 0.7, 0.3373], ["O", 0.8108, 0.4875, 0.7195], ["La", 0.7823, 0.539, 0.1511], ["La", 0.4493, 0.7272, 0.5294], ["O", 0.355, 0.7224, 0.6985], ["La", 0.3251, 0.5637, 0.7932], ["O", 0.1311, 0.7798, 0.4741], ["La", 0.1683, 0.9637, 0.4275], ["O", 0.5245, 0.5763, 0.8131], ["O", 0.7396, 0.0587, 0.647], ["La", 0.7718, 0.6596, 0.6475], ["La", 0.2608, 0.4635, 0.537], ["O", 0.5251, 0.0879, 0.1549], ["La", 0.8996, 0.0541, 0.9718], ["O", 0.4871, 0.0669, 0.4647], ["O", 0.432, 0.3519, 0.0723], ["O", 0.2054, 0.1824, 0.8338], ["O", 0.0988, 0.3338, 0.5743], ["N", 0.1456, 0.3606, 0.1518], ["O", 0.4804, 0.0882, 0.7956], ["N", 0.1919, 0.959, 0.678], ["N", 0.0404, 0.0982, 0.4839], ["O", 0.2798, 0.3454, 0.3949], ["O", 0.3909, 0.4107, 0.6926], ["La", 0.5593, 0.5014, 0.3817], ["La", 0.9605, 0.2856, 0.1267], ["O", 0.976, 0.0318, 0.8047], ["La", 0.4125, 0.9804, 0.295], ["O", 0.6738, 0.4094, 0.0381], ["N", 0.1421, 0.6333, 0.1816], ["O", 0.598, 0.8926, 0.3025], ["La", 0.6473, 0.9636, 0.502], ["La", 0.7925, 0.3965, 0.8917], ["O", 0.7, 0.4149, 0.2759], ["N", 0.5376, 0.8682, 0.6228], ["La", 0.4808, 0.0104, 0.9813], ["O", 0.0469, 0.119, 0.0727], ["O", 0.0251, 0.8928, 0.3065], ["O", 0.9269, 0.4586, 0.0391], ["O", 0.1622, 0.563, 0.695], ["O", 0.1118, 0.8284, 0.9812], ["O", 0.8378, 0.2258, 0.9358], ["O", 0.6022, 0.6014, 0.5512], ["O", 0.1186, 0.5491, 0.4498], ["O", 0.3077, 0.5834, 0.9772], ["La", 0.2298, 0.1533, 0.1199], ["La", 0.0091, 0.7955, 0.145], ["O", 0.3182, 0.1813, 0.6177], ["O", 0.5895, 0.3512, 0.5065], ["N", 0.8328, 0.8958, 0.4817], ["La", 0.5373, 0.7713, 0.7901], ["N", 0.9536, 0.7304, 0.6328], ["La", 0.5407, 0.7446, 0.1804], ["La", 0.9931, 0.4974, 0.6096], ["La", 0.7832, 0.3022, 0.394], ["La", 0.1614, 0.9893, 0.8791], ["N", 0.6738, 0.6522, 0.056], ["O", 0.9033, 0.6633, 0.2402], ["N", 0.504, 0.8203, 0.9857], ["N", 0.9497, 0.3278, 0.3125], ["La", 0.9424, 0.7444, 0.4341], ["O", 0.6941, 0.0203, 0.9674], ["O", 0.6317, 0.3119, 0.8015], ["La", 0.3347, 0.4297, 0.2244], ["La", 0.0148, 0.5144, 0.3055], ["O", 0.8539, 0.9021, 0.0914]]}, "structure_after_r2scan": {"lattice_angstrom": [[12.974, -0.461, 0.194], [-0.461, 12.108, 0.305], [0.194, 0.305, 12.003]], "sites_fractional": [["La", 0.2525, 0.78, 0.0588], ["La", 0.9232, 0.0618, 0.3613], ["La", 0.1187, 0.7646, 0.652], ["La", 0.7259, 0.8027, 0.9692], ["La", 0.6283, 0.2404, 0.1923], ["La", 0.1275, 0.1376, 0.6557], ["La", 0.1227, 0.2835, 0.3845], ["La", 0.3828, 0.9688, 0.6262], ["N", 0.3982, 0.5994, 0.439], ["La", 0.5544, 0.4813, 0.9839], ["N", 0.3523, 0.7905, 0.2125], ["O", 0.3368, 0.8622, 0.4519], ["La", 0.3528, 0.2501, 0.825], ["La", 0.8527, 0.917, 0.688], ["N", 0.292, 0.9852, 0.0197], ["N", 0.7437, 0.1426, 0.3108], ["O", 0.4828, 0.3033, 0.268], ["La", 0.3938, 0.2092, 0.4329], ["N", 0.7538, 0.7629, 0.783], ["La", 0.1051, 0.5282, 0.0434], ["La", 0.5496, 0.4673, 0.6766], ["N", 0.2716, 0.1001, 0.2898], ["La", 0.6484, 0.1115, 0.7575], ["O", 0.4519, 0.526, 0.1611], ["O", 0.908, 0.5467, 0.4915], ["La", 0.7052, 0.9588, 0.2284], ["La", 0.2483, 0.6883, 0.3572], ["O", 0.904, 0.4864, 0.7552], ["La", 0.7746, 0.5331, 0.172], ["La", 0.4931, 0.7456, 0.4932], ["O", 0.4079, 0.765, 0.6788], ["La", 0.3286, 0.6048, 0.7862], ["O", 0.1107, 0.7683, 0.4629], ["La", 0.1684, 0.9648, 0.4119], ["O", 0.5041, 0.5854, 0.8252], ["O", 0.7238, 0.172, 0.5822], ["La", 0.8037, 0.6244, 0.6739], ["La", 0.292, 0.451, 0.5413], ["O", 0.568, 0.0513, 0.1546], ["La", 0.9061, 0.0572, 0.9545], ["O", 0.4814, 0.0485, 0.4482], ["O", 0.4004, 0.3251, 0.9986], ["O", 0.1938, 0.1701, 0.8582], ["O", 0.1271, 0.3239, 0.5837], ["N", 0.1356, 0.3615, 0.1475], ["O", 0.476, 0.1202, 0.8232], ["N", 0.2044, 0.9367, 0.6858], ["N", 0.0673, 0.102, 0.473], ["O", 0.2978, 0.3611, 0.3702], ["O", 0.3673, 0.4281, 0.723], ["La", 0.5187, 0.472, 0.3519], ["La", 0.961, 0.2806, 0.1413], ["O", 0.9908, 0.0235, 0.7867], ["La", 0.4126, 0.9607, 0.2844], ["O", 0.6899, 0.3847, 0.0647], ["N", 0.1201, 0.6598, 0.1824], ["O", 0.5737, 0.8398, 0.3114], ["La", 0.6567, 0.0204, 0.4878], ["La", 0.8131, 0.3952, 0.9066], ["O", 0.6897, 0.4092, 0.3159], ["N", 0.5874, 0.9598, 0.6656], ["La", 0.4712, 0.0045, 0.9885], ["O", 0.0253, 0.1039, 0.1106], ["O", 0.017, 0.9124, 0.3079], ["O", 0.9208, 0.4663, 0.0674], ["O", 0.1831, 0.5788, 0.6693], ["O", 0.0822, 0.8319, 0.9856], ["O", 0.8672, 0.2331, 0.9718], ["O", 0.6168, 0.6347, 0.5975], ["O", 0.1364, 0.5114, 0.4297], ["O", 0.2557, 0.614, 0.9585], ["La", 0.2054, 0.1258, 0.108], ["La", 0.9893, 0.8102, 0.1502], ["O", 0.3115, 0.1581, 0.608], ["O", 0.4829, 0.3731, 0.5147], ["N", 0.8205, 0.9268, 0.4632], ["La", 0.5684, 0.7794, 0.7703], ["N", 0.9392, 0.7627, 0.6327], ["La", 0.5109, 0.7181, 0.1541], ["La", 0.0314, 0.4785, 0.6115], ["La", 0.7885, 0.305, 0.4328], ["La", 0.1583, 0.9749, 0.8699], ["N", 0.6656, 0.6318, 0.0713], ["O", 0.8875, 0.672, 0.2558], ["N", 0.5401, 0.8324, 0.9778], ["N", 0.9481, 0.3211, 0.3388], ["La", 0.9235, 0.7674, 0.4363], ["O", 0.7596, 0.004, 0.8585], ["O", 0.6514, 0.4048, 0.8181], ["La", 0.3302, 0.3782, 0.1672], ["La", 0.0025, 0.5276, 0.3161], ["O", 0.8307, 0.9114, 0.0956]]}, "run_times": ["r²SCAN and HSE06 on the channel's crystal in our DFT code (4 atoms): 11 s on 16 vCPUs (Intel Xeon).", "melt, quench and vibrations of the glass with PET-MAD, 6 runs (92 atoms): 809 to 1,671 s each on 4 vCPUs (AMD EPYC, Intel Xeon).", "r²SCAN relaxation of the glass in our DFT code, 6 runs (92 atoms): 412 to 1,314 s each on 16 vCPUs (AMD EPYC).", "levels of the glass in our DFT code, once with HSE06 and twice with dielectric-dependent PBE0, 6 runs (92 atoms): 327 to 481 s each on 16 vCPUs (AMD EPYC).", "melt and quench of the insulator on the channel with PET-MAD, 10 runs (275 atoms): 1,224 to 1,689 s each on 16 vCPUs (AMD EPYC).", "r²SCAN relaxation of the stack in our DFT code, 10 runs (365 atoms): 726 to 2,485 s each on 16 vCPUs (AMD EPYC, Intel Xeon)."]}